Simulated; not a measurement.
{"what": "Modifying a surface, as before an etch: added F, on bare W(110)", "coverage": "1 F atom in the cell, which is 1.2 per nm², or 1/12 for each (1×1) cell of the unreconstructed face", "series": "The coverage changes, through 1, 3, 4, 6, 9, 12, 18 and 24 in the cell.", "method": "Plane-wave PAW DFT in our DFT code, with a smooth cutoff centred on 570 eV, a shifted 4×4 mesh, a dipole correction, and Gaussian smearing of 0.2 eV, extrapolated to zero. Slabs and gases were relaxed in r²SCAN+rVV10. RPBE and rev-vdW-DF2 are single points on the r²SCAN+rVV10 structures and lattice, and of those only rev-vdW-DF2 has dispersion. The cell keeps the untreated lattice, so a modified layer can be strained. Energies have no zero-point, thermal or spin–orbit terms, and none is a barrier. Each slab's energy had a search for lower electronic states, spin-polarised ones included. Each gas is the lowest of a few shapes, in each functional's own lowest spin, which needn't be the measured ground state.", "starting_surface": "W₆₀, over 84.8 Å². The slab was cut from the bulk crystal, with 5 atomic layers. The lowest 2 are held at the bulk's places.", "search": "Basin hopping with short anneals, on the learned potentials PET-MAD-XS and PET-MAD-S (1.6), which have no spin, tried 7,409 structures, with the added atoms on the surface, in its bonds and beneath it. The lowest structures with other added elements were also tried here, first on a learned potential. The surface's own atoms could move, but none was added or lost. A structure didn't count if a molecule had come off, if two like added atoms had bonded, if one lay among the held atoms, or if it stood over 6 Å above the starting top. DFT calculated 5 of them and relaxed 5, with PET-MAD-S choosing the optimiser's steps. DFT ranked them without spin, apart from the few that had a search for lower states. The lowest in this cell needn't be the real surface's form, nor one that it can reach.", "known_errors": "This kind's check against measurements passed for structures, and missed for energies and levels. In r²SCAN+rVV10, 25 bond lengths of adatoms on metals, Si and Ge were off by a mean 1.3% (0.03 Å), and the commonest site was right in all 30 layers, though for I on Ni(100) the lowest structure was a rebuilt one, and not the measured overlayer. It overbound H, O, Cl and I on metals by a mean 12% of the bond to the free atom (0.41 eV in 14 cases, against a mark of 8%), and by 28% in the four with a halogen. On those 14, rev-vdW-DF2 erred by 12% and RPBE by 5%. They take the lowest calculated coverage, which can be below the measured one. In r²SCAN+rVV10, eight changes of a work function, ionisation energy or electron affinity were off by a mean 38% (0.51 eV, against a mark of 25%), and 11 of 12 measured signs were right. The largest error was 87% (2.6 eV), for O on diamond, where the search found a rebuilt layer that the real surface needn't have. Against nine measured enthalpies of reactions among main-group gases, the bare electronic energies were off by a mean 2% (0.16 eV) in r²SCAN+rVV10, 8% in RPBE, 5% in rev-vdW-DF2 and 2% in HSE06. Against four of tungsten's fluorides, which also lack spin–orbit coupling, r²SCAN+rVV10 overbound by a mean 7% (0.9 eV). Removal energies haven't been checked against measurements, and aren't etch rates. They can jump by several eV between coverages, with how well the hole heals. Of about 1,600 whose remaining atoms another calculation also reached, a fifth were over 10% lower with the rest in its lowest known form. RPBE's removal energies can be far below the others'. In one test each on Si, TiN and HfO₂, relaxing the slabs in RPBE at its own volume raised them by 1, 5 and 19% (up to 0.65 eV), which closed under a fifth of that difference. A second search, twice as hard and from another seed, ended over 0.05 eV a cell above or below the first in 3 of 78 plain overlayers, and in 33 of 76 rebuilt layers. Those 33 differed by a median 3% of the mean reaction energy (0.04 eV), and four by over 10%. On the same structures and one k-point, VASP differed from our DFT code by a mean 0.7% in both 173 reaction energies (0.01 eV) and 100 removal energies (0.03 eV).", "lowest_structure_in_r²SCAN+rVV10": "The added atoms lie on the surface, and break none of its back bonds.", "reaction_energies_eV (negative is downhill)": [{"reaction": "1/2 F₂(g) → F(surface)", "mean_from_the_starting_surface": {"r²SCAN+rVV10": -4.11, "RPBE": -3.52, "rev-vdW-DF2": -3.88}, "methods_on_its_sign": "they agree"}, {"reaction": "F(g) → F(surface)", "mean_from_the_starting_surface": {"r²SCAN+rVV10": -4.97, "RPBE": -4.5, "rev-vdW-DF2": -5.06}, "methods_on_its_sign": "they agree"}, {"reaction": "HF(g) → F(surface) + 1/2 H₂(g)", "mean_from_the_starting_surface": {"r²SCAN+rVV10": -1.3, "RPBE": -0.82, "rev-vdW-DF2": -1.17}, "methods_on_its_sign": "they agree"}], "taking_off_an_atom": {"about": "The energy to take one atom of the surface into the gas, alone or with ligands from within 5 Å. PET-MAD-S ranked up to 12 unlike atoms that have enough within that reach, mostly with only their own and the nearest others, and DFT relaxed what the easiest of those left behind. That had no further search, so each value is an upper bound on its reaction's energy in this cell. A lone atom was taken from a modified site. Bonds and moves are net changes, since a like atom can drop into the hole. Only these products were tried.", "from_this_surface": [{"leaves_as": "W(g)", "its_unpaired_electrons_in_r²SCAN+rVV10": 6, "energy_eV": {"r²SCAN+rVV10": 9.71, "RPBE": 8.83, "rev-vdW-DF2": 9.96}, "methods_on_the_sign": "they agree", "bonds_cut": {"W–W": 6, "W–F": 1}, "net_bonds_gained_by_the_rest": {"W–F": 1}, "atoms_tried": 1, "largest_move_of_the_rest_Å": 1.09}], "from_the_starting_surface": [{"leaves_as": "W(g)", "its_unpaired_electrons_in_r²SCAN+rVV10": 6, "energy_eV": {"r²SCAN+rVV10": 10.45, "RPBE": 9.5, "rev-vdW-DF2": 10.59}, "methods_on_the_sign": "they agree", "bonds_cut": {"W–W": 6}, "atoms_tried": 1, "largest_move_of_the_rest_Å": 0.06}]}, "the_modified_layer": {"about": "All in r²SCAN+rVV10, as means over each group. For the surface's own atoms, two numbers are the values before and after the modification. Bonds are judged by distance. A back bond joins two of the starting surface's atoms, other than H and terminal groups, and counts as broken once it's 25% longer or another atom has gone into it. ICOHP (more negative for a stronger covalent bond, and not a bond energy) and the bond order ICOBI come from our DFT code's own, still provisional projection, and compare only between bonds of the same elements. Bader's charges are left out where their basins are in doubt. Löwdin's depend on the projection, and show only trends.", "added_atoms": [{"atoms": "1 F, bonded to 2 W", "height_over_those_Å": 1.62, "Bader_charge_e": -0.73, "Löwdin_charge_e": -0.47, "F–W": {"length_Å": 2.125, "ICOHP_eV": -2.87, "ICOBI": 0.3}}], "lowest_and_highest_added_atom_over_the_starting_top_Å": [1.68, 1.68], "mean_distance_to_the_nearest_like_added_atom_Å": {"F": 8.94}, "the_surface's_atoms": [{"atoms": "2 W, bonded to 1 F of the added atoms", "rise_Å": 0.07, "Bader_charge_e": [-0.07, 0.23], "change_of_Löwdin_charge_e": 0.17, "back_bonds_an_atom": {"before": 6.0, "kept": 6.0}, "kept_back_bonds": {"to": "W", "length_Å": [2.718, 2.74], "ICOHP_eV": [-2.6, -2.39], "ICOBI": [0.621, 0.569]}}], "broken_back_bonds_in_the_cell": 0}, "levels_eV": {"work_function_before_and_after": {"r²SCAN+rVV10": [4.93, 4.99], "RPBE": [4.64, 4.7], "rev-vdW-DF2": [5.0, 5.07]}, "its_change": {"r²SCAN+rVV10": 0.05, "RPBE": 0.06, "rev-vdW-DF2": 0.07}}, "other_structures": {"others_that_r²SCAN+rVV10_relaxed_to_within_0.01_to_0.2_eV_a_cell": 2, "some_with_other_sites_or_bonds (which needn't be the next lowest)": [{"r²SCAN+rVV10_energy_above_this_one_eV_a_cell": 0.02, "added_atoms": "1 F bonded to 3 W. Broken bonds of the surface's own: 0."}]}, "structure": {"about": "Relaxed in r²SCAN+rVV10, in Cartesian Å, and without its 36 deepest atoms.", "cell": [[10.485, 0.0, 0.0], [-3.813, 8.088, 0.0], [0.0, 0.0, 28.0]], "added": ["F 5.00 6.07 12.56"], "others": ["W 4.79 4.70 10.94", "W 5.22 7.43 10.94", "W 9.53 2.00 10.87", "W 4.29 2.05 10.87", "W -0.48 4.70 10.87", "W 0.00 7.43 10.87", "W 1.44 0.67 10.86", "W 1.90 3.37 10.86", "W 7.16 3.38 10.86", "W 6.66 0.67 10.86", "W 2.33 6.07 10.84", "W -2.81 6.06 10.84", "W 3.82 6.74 8.73", "W 6.19 5.40 8.73", "W 10.48 0.01 8.71", "W 3.34 4.04 8.71", "W 0.95 5.39 8.71", "W -1.43 6.74 8.71", "W 8.11 1.34 8.71", "W 5.71 2.71 8.71", "W 0.48 2.69 8.71", "W 2.86 1.35 8.71", "W 8.58 4.04 8.70", "W 5.24 0.01 8.70"]}, "run_times": ["r²SCAN+rVV10 relaxation of the starting surface in our DFT code, with other functionals' single points (60 atoms): 1,754 s on 16 vCPUs (AMD EPYC).", "r²SCAN+rVV10 relaxations of a gas in our DFT code, with other functionals' single points, 5 runs (1 to 2 atoms): 29 to 1,851 s each on 8 vCPUs (AMD EPYC).", "relaxations with the treatment undone, on the learned potential PET-MAD-S (1.6): 15 s on 32 vCPUs (Intel Xeon).", "r²SCAN+rVV10 relaxations of the surfaces that products leave behind, in our DFT code, with other functionals' single points, 2 runs (59 to 60 atoms): 633 to 3,698 s each on 32 vCPUs (AMD EPYC, Intel Xeon).", "basin hopping on the learned potentials PET-MAD-XS and PET-MAD-S (1.6), 2 runs (61 atoms): 406 to 418 s each on 16 vCPUs (AMD EPYC, Intel Xeon).", "r²SCAN+rVV10 relaxations of a coverage's candidates in our DFT code, with other functionals' single points (61 atoms): 2,390 s on 32 vCPUs (AMD EPYC).", "relaxations with a learned potential, and not DFT (61 atoms): 1 s on one shared H100."]}